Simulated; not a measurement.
{"formula": "ScZnGa", "space_group": "P-6m2", "property": "electric field gradients and quadrupole couplings", "method": {"name": "r²SCAN", "program": "dft", "known_error": "In our tests on 74 crystals, none a known magnet or with a U, 83 quadrupole couplings lay typically 10% from the measured ones, but small ones can be far off, and in four salts with nearly degenerate d orbitals Fe's Mössbauer splittings were mostly 1.6 to 3 times too large."}, "notes": ["The gradients are for atoms at rest. Vzz is the tensor's principal value of largest size. A coupling is the size of eQVzz/h, for the isotope's tabulated quadrupole moment Q (Stone, IAEA, INDC(NDS)-0833, 2021).", "The gradients are those of the magnetic state, whose order, uneven filling of the orbitals or slight distortion can give a site a gradient or an asymmetry that the structure's symmetry forbids. Where it makes a site's atoms differ, the largest is given. An NQR line leaves out the hyperfine field of that order, which would split it."], "caution": "Some of these results are doubtful; see the notes after them.", "values": {"sites": {"Sc": {"Vzz_1e21_V_per_m2": -2.25, "asymmetry": 0.0, "isotope": "45Sc", "quadrupole_coupling_size_MHz": 12.0, "highest_NQR_line_MHz": 2.57}, "Zn": {"Vzz_1e21_V_per_m2": 5.0, "asymmetry": 0.0, "isotope": "67Zn", "quadrupole_coupling_size_MHz": 14.7, "highest_NQR_line_MHz": 4.42}, "Ga": {"Vzz_1e21_V_per_m2": 7.8, "asymmetry": 0.0, "Vzz_axis": "along c", "isotope": "69Ga", "quadrupole_coupling_size_MHz": 32.2, "highest_NQR_line_MHz": 16.1}}}, "structure": {"cell": {"a": 4.277, "c": 3.269}, "sites": [["Sc", "1a", 0, 0, 0], ["Zn", "1d", "1/3", "2/3", 0.5], ["Ga", "1f", "2/3", "1/3", 0.5]], "relaxed_in": "r²SCAN", "starting_structure": "a calculated one from the Alexandria database"}, "ground_state": {"method": "r²SCAN", "program": "dft", "energy_above_hull_meV_per_atom": 44, "magnetic_order": "ferromagnetic", "kind_of_order_is_decided_in_this_method": false}, "notes_on_the_results": {"notes": ["By Löwdin's projections, Ga's p orbital along the axis of Vzz holds 0.86 electrons, and the two across it 1.10 each on average. These counts move charge from anions to cations, so they compare only between sites with like neighbours, and to about 0.03 electron. In our tests such counts followed large changes of a gradient, but not always those of about 10%.", "At Sc and Zn, a coarser mesh of k-points may change the gradient by up to a quarter, or by 0.04 × 10²¹ V/m² where it is small.", "The remaining notes are on the crystal's structure and ground state.", "The crystal lies 44 meV per atom above another structure of this formula, one from our own calculations in space group P6_3mc.", "The magnetic order is undecided, since the lowest states are too close to rank with confidence. DFT often gives a metal weak moments that the real one lacks, so this one's may not be real."]}, "run_times": {"this_property": ["r²SCAN single point with electric field gradients (3 atoms, 22,984 k-points, spin-polarised): 96 s on 16 vCPUs (Intel Xeon).", "r²SCAN single point with electric field gradients (3 atoms, 9,025 k-points, spin-polarised): 2.7 min on 4 vCPUs (Intel Xeon).", "r²SCAN single point (3 atoms, 5,120 k-points, spin-polarised): 1.8 min on 4 vCPUs (Intel Xeon).", "Together these used 44 vCPU-minutes."]}}